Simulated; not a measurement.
{"step": "SiH2F* → SiHF* + H*", "face": "TaSi₂(10-12)", "about": "Part of a network of reactions for the thermal atomic layer deposition of TaSi2 on itself. The slab was cut from the crystal at rev-vdW-DF2's lattice (a = 4.800, c = 6.586 Å), and is 7.6 Å thick, with its lowest 52% of atoms held and Si outermost. In rev-vdW-DF2 it had the lowest surface energy of 24 endings of 6 low-index faces that aren't polar, each in its smallest cell, at chemical potentials midway between those of the film's equilibria with its two neighbouring solids. In rev-vdW-DF2's tests of this slab with Cl, CO and an adatom, a finer k-mesh than the energies' moved an energy of adsorption by up to 0.009 eV (0.6%), a wider cell (where the site was the same) by 0.01 eV (0.7%), and more held layers by 0.06 eV (3.8%), where the percentages are of those energies' mean size.", "method": "Plane-wave PAW DFT in our DFT code. rev-vdW-DF2 made the structures and vibrations, from starts that learned potentials proposed, and r²SCAN+rVV10, optB88-vdW and RPBE are single points on those structures. optB88-vdW is close kin to rev-vdW-DF2, so their agreement shows little, and RPBE has no dispersion, so it binds large fragments too weakly. A star marks what is adsorbed. Each fragment is alone in its cell on a clean face, where a film that grows is crowded and rough. Energies are electronic, with no zero-point energy unless they say so. The slab is Ta27Si60, with its lowest 45 atoms held, in a cell of 1.53 nm² by 22.5 Å, with a dipole correction. Its k-mesh is 2×2 shifted for structures and 3×3 shifted for energies, which are extrapolated from a Gaussian smearing of 0.2 eV. Each energy had a search for lower electronic states. rev-vdW-DF2's also tested for a magnet, and the other methods have spin only where it found one. Wavenumbers are with the slab held still, so by the reduced mass the stretch of a bond to one of its atoms is too low, by up to about half where that atom is much the lighter. Reactants and products are each at their lowest found, and apart, from runs that aren't among those timed here. Atoms count as bonded within 1.22 times the sum of their covalent radii plus 0.1 Å, and hollows of different stacking aren't told apart.", "search": "The learned potential PET-MAD began 18 scans and 40 guesses with the bonds half made, and refined the lowest, which it also tried at 24 other places. DFT tried 3 of the lowest paths, and a lower one may exist. Moves between sites and conformers are taken to be faster than the step. One calculator jumped between all these structures, which is the likely cause of any warning on its trajectory's energy.", "known_errors": ["Against 15 barriers of small molecules on Ru, Rh, Ir and NiAl, derived from measurements (three are those of functionals that match molecular beams, one of them RPBE), the mean absolute error was 0.41 eV (46% of the mean size) in rev-vdW-DF2, 0.50 (55%) in r²SCAN+rVV10, 0.35 (39%) in optB88-vdW and 0.16 (18%) in RPBE. On average rev-vdW-DF2 put the 7 from the gas 0.56 eV (77%) too low, the 5 splittings on the surface 0.29 eV (31%) too low and the 3 recombinations 0.28 eV (22%) too high. In rev-vdW-DF2, 29 differences between them of over 0.2 eV (0.87 on average) were 58% off, and 86% had the right sign. So rev-vdW-DF2 missed our pass mark (0.2 eV and 25%, with differences under 50% off and 85% right in sign). RPBE met it. Trends between faces are barely tested. No measured case had a halogen, a precursor or a large ligand, or was on Mo or a silicide.", "A random 162 steps were searched again on PET-MAD alone, about three times as hard and from another seed. In rev-vdW-DF2 its top was over 0.1 eV lower (about 14% of a typical barrier) in 24, and that much higher in 11. Only 10 of the lower ones were converged saddles that lead to the products, and those were at most 0.5 eV lower.", "As a test of the program alone, VASP made r²SCAN+rVV10 single points on the same structures for 1099 steps of smaller fragments without spin. Its barriers differed from our DFT code's by a mean 0.004 eV (0.6% of their mean size), and by at most 0.03."], "outcome": "The top is a saddle that was converged on DFT's forces, with a negative curvature along its mode. DFT relaxations from its two sides gave the structures before and after it. Those could stop at 0.05 eV/Å, so either may be a shelf and no true minimum.", "top_above_the_reactants_eV": {"rev-vdW-DF2": 0.19, "r²SCAN+rVV10": 0.25, "optB88-vdW": 0.27, "RPBE": 0.32, "range": "0.13 eV, 50% of their mean size (0.08 eV without RPBE)"}, "reaction_energy_eV": {"rev-vdW-DF2": -0.35, "r²SCAN+rVV10": -0.37, "optB88-vdW": -0.28, "RPBE": -0.21, "range": "0.16 eV, 53% of their mean size (0.09 eV without RPBE)", "signs": "agree"}, "rates": {"about": "By transition-state theory, at kT/h over the highest in free energy of the top and the two sides, with no tunnelling, diffusion or count of equivalent paths. Where two fragments meet, a constant is per site, and is to be multiplied by both coverages. The adsorbate's atoms vibrate harmonically on a rigid slab, with imaginary modes and those under 50 cm⁻¹ raised to that, which understates the entropy of what is loosely bound.", "°C": [200, 300, 400], "forward": {"rev-vdW-DF2_zero_point_change_to_the_top_eV": -0.09, "rev-vdW-DF2_prefactor_over_the_top_at_300_°C_per_s": "3.7e+12", "log10_rate_constant_per_s": {"rev-vdW-DF2": [11.5, 11.7, 11.9], "r²SCAN+rVV10": [10.8, 11.1, 11.4], "optB88-vdW": [10.6, 11.0, 11.3], "RPBE": [10.1, 10.6, 10.9], "range": [1.4, 1.1, 1.0], "range_without_RPBE": [0.9, 0.7, 0.6]}}, "backward": {"rev-vdW-DF2_zero_point_change_to_the_top_eV": -0.05, "rev-vdW-DF2_prefactor_over_the_top_at_300_°C_per_s": "6.5e+12", "log10_rate_constant_per_s": {"rev-vdW-DF2": [7.5, 8.5, 9.2], "r²SCAN+rVV10": [6.6, 7.7, 8.5], "optB88-vdW": [7.5, 8.5, 9.1], "RPBE": [7.6, 8.6, 9.2], "range": [1.0, 0.9, 0.7], "range_without_RPBE": [0.9, 0.8, 0.7]}}}, "in_rev-vdW-DF2": {"apart": {"SiH2F*": "Si to 1 Si and 1 Ta; H to 1 Ta", "SiHF*": "Si to 1 Si and 2 Ta; H to 1 Ta", "H*": "H to 1 Si and 1 Ta"}, "along_the_path": {"before": {"eV_against_the_top_on_the_structures_mesh": -0.06, "parting_Si2–H4_Å": 1.67, "bonded": "Si to 1 Si and 2 Ta; H to 1 Ta (×2)"}, "top": {"eV_against_the_top_on_the_structures_mesh": 0.0, "parting_Si2–H4_Å": 2.01, "bonded": "Si to 1 Si and 2 Ta; H to 1 Ta (×2)"}, "after": {"eV_against_the_top_on_the_structures_mesh": -0.05, "parting_Si2–H4_Å": 2.4, "bonded": "Si to 1 Si and 2 Ta; H to 1 Ta; H to 2 Ta"}}, "at_the_top": {"bonds_to_the_slab_Å": {"Si2–Si(s)": [2.36], "Si2–Ta(s)": [2.53, 2.68], "H3–Ta(s)": [1.87], "H4–Ta(s)": [1.91]}, "own_bonds_Å": {"F1–Si2": 1.62, "Si2–H3": 1.67}, "bader_charge_e": -0.62, "bader_charges_e": {"F1": -0.85, "Si2": 1.17, "H3": -0.57, "H4": -0.37}, "work_function_eV": {"clean": 4.94, "with_it": 5.03}, "d_band_centre_of_the_bonded_atoms_when_clean_eV": 0.59, "largest_move_of_a_slab_atom_Å": 1.19, "wavenumbers_cm-1": "464i 110 136 233 250 318 538 559 828 1263 1367 1529", "structure_Å": "F1 0.00 0.00 2.15; Si2 -0.16 -0.26 0.56; H3 -1.20 1.04 0.37; H4 1.36 -1.53 0.24; Ta(s) -1.48 0.88 -1.47; Ta(s) 1.65 -0.31 -1.20; Si(s) -1.94 -1.69 -0.04"}}, "notes_on_the_results": {"doubts": ["SiHF* moves an atom of the slab by 1.16 Å, so it doesn't simply lie on the face as that was cut.", "The top moves an atom of the slab by 1.19 Å, so it doesn't simply lie on the face as that was cut."]}, "run_times": ["a search for a fragment's poses with the learned potential PET-MAD (91 atoms): 133 s on 16 vCPUs (AMD EPYC).", "a search for a step's saddles with the learned potential PET-MAD (91 atoms): 354 s on 16 vCPUs (AMD EPYC).", "rev-vdW-DF2 search for a saddle and its ends in our DFT code, with the learned potential PET-MAD choosing the steps (91 atoms): 661 s on 16 vCPUs (AMD EPYC).", "rev-vdW-DF2 relaxation of a slab in our DFT code (87 atoms): 36 s on 16 vCPUs (AMD EPYC).", "rev-vdW-DF2 single point on a slab in our DFT code, with a search for lower electronic states, 3 runs (87 to 91 atoms): 24 to 279 s each on 16 vCPUs (AMD EPYC).", "r²SCAN+rVV10 single point on a slab in our DFT code, with a search for lower electronic states, 2 runs (87 to 91 atoms): 109 to 147 s each on 16 vCPUs (AMD EPYC).", "optB88-vdW single point on a slab in our DFT code, with a search for lower electronic states, 2 runs (87 to 91 atoms): 45 to 49 s each on 16 vCPUs (AMD EPYC).", "RPBE single point on a slab in our DFT code, with a search for lower electronic states, 2 runs (87 to 91 atoms): 39 s each on 16 vCPUs (AMD EPYC).", "rev-vdW-DF2 force constants of an adsorbate by finite differences in our DFT code (91 atoms): 334 s on 16 vCPUs (AMD EPYC)."]}